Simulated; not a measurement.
{"formula": "Cs6InAs3", "space_group": "P2_1/m", "property": "electric field gradients and quadrupole couplings", "method": {"name": "r²SCAN+rVV10", "program": "dft", "known_error": "In our tests on 74 crystals, 83 quadrupole couplings of various elements lay typically 10% from the measured ones, and within 25% four times in five, though small ones can be far off."}, "notes": ["The gradients are for atoms at rest. Vzz is the tensor's principal value of largest size. A coupling is the size of eQVzz/h, for the isotope's tabulated quadrupole moment Q (Stone, IAEA, INDC(NDS)-0833, 2021). A site's number counts its element's sites in the structure's order.", "Spin–orbit coupling is left out, which can move the gradients at and beside In. In our tests it moved some heavy elements' by next to nothing, and Bi's in Bi₂Se₃ by over half.", "The remaining notes are on the crystal's structure and ground state.", "The gap in r²SCAN+rVV10 is typically 20 to 30% too narrow, by our tests."], "caution": "Some of these results are doubtful; see the notes after them.", "values": {"sites": {"Cs1": {"Vzz_1e21_V_per_m2": 2.87, "asymmetry": 0.37, "isotope": "133Cs", "quadrupole_coupling_size_MHz": 0.238, "highest_NQR_line_MHz": 0.05}, "Cs2": {"Vzz_1e21_V_per_m2": -1.96, "asymmetry": 0.54, "isotope": "133Cs", "quadrupole_coupling_size_MHz": 0.163, "highest_NQR_line_MHz": 0.034}, "Cs3": {"Vzz_1e21_V_per_m2": 4.88, "asymmetry": 0.14, "isotope": "133Cs", "quadrupole_coupling_size_MHz": 0.404, "highest_NQR_line_MHz": 0.086}, "Cs4": {"Vzz_1e21_V_per_m2": 11.5, "asymmetry": 0.66, "isotope": "133Cs", "quadrupole_coupling_size_MHz": 0.954, "highest_NQR_line_MHz": 0.195}, "Cs5": {"Vzz_1e21_V_per_m2": -7.2, "asymmetry": 0.22, "isotope": "133Cs", "quadrupole_coupling_size_MHz": 0.597, "highest_NQR_line_MHz": 0.127}, "Cs6": {"Vzz_1e21_V_per_m2": 12.0, "asymmetry": 0.4, "isotope": "133Cs", "quadrupole_coupling_size_MHz": 0.998, "highest_NQR_line_MHz": 0.21}, "In": {"Vzz_1e21_V_per_m2": 23.9, "asymmetry": 0.11, "isotope": "115In", "quadrupole_coupling_size_MHz": 445, "highest_NQR_line_MHz": 74.2}, "As1": {"Vzz_1e21_V_per_m2": 12.2, "asymmetry": 0.99, "isotope": "75As", "quadrupole_coupling_size_MHz": 91.5, "highest_NQR_line_MHz": 52.7}, "As2": {"Vzz_1e21_V_per_m2": 12.2, "asymmetry": 0.65, "Vzz_axis": "towards a neighbouring In", "isotope": "75As", "quadrupole_coupling_size_MHz": 91.6, "highest_NQR_line_MHz": 48.9}, "As3": {"Vzz_1e21_V_per_m2": 13.4, "asymmetry": 0.81, "Vzz_axis": "towards a neighbouring In", "isotope": "75As", "quadrupole_coupling_size_MHz": 101, "highest_NQR_line_MHz": 55.7}}}, "structure": {"cell": {"a": 10.403, "b": 6.306, "c": 12.141, "beta": 101.38}, "sites": [["Cs", "2e", 0.0389, 0.25, 0.0748], ["Cs", "2e", 0.055, 0.25, 0.4529], ["Cs", "2e", 0.3718, 0.25, 0.985], ["Cs", "2e", 0.3852, 0.25, 0.3261], ["Cs", "2e", 0.4055, 0.25, 0.6374], ["Cs", "2e", 0.7443, 0.25, 0.2163], ["In", "2e", 0.8285, 0.25, 0.7225], ["As", "2e", 0.0824, 0.25, 0.7712], ["As", "2e", 0.6872, 0.25, 0.8808], ["As", "2e", 0.71, 0.25, 0.5119]], "relaxed_in": "r²SCAN+rVV10", "starting_structure": "a measured one from the Crystallography Open Database"}, "ground_state": {"method": "r²SCAN+rVV10", "program": "dft", "energy_above_hull_meV_per_atom": 0, "magnetic_order": "none"}, "notes_on_the_results": {"notes": ["By Löwdin's projections, As1's p orbital along the axis of Vzz holds 1.14 electrons, and the two across it 1.35 each on average; As2's p orbital along the axis of Vzz holds 1.15 electrons, and the two across it 1.36 each on average; As3's p orbital along the axis of Vzz holds 1.13 electrons, and the two across it 1.36 each on average. These counts move charge from anions to cations, so they compare only between sites with like neighbours, and to about 0.03 electron. In our tests such counts followed large changes of a gradient, but not always those of about 10%.", "Where the asymmetry is near 1, Vzz's sign and axis say little."]}, "run_times": {"this_property": ["r²SCAN+rVV10 single point with electric field gradients (20 atoms, 48 k-points): 18 s on 16 vCPUs (AMD EPYC).", "r²SCAN+rVV10 single point (20 atoms, 48 k-points): 28 s on 16 vCPUs (AMD EPYC).", "Together these used 12 vCPU-minutes."]}}